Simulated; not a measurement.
{"formula": "PbVI4", "space_group": "C2/m", "property": "band gap", "method": {"name": "HSE06, without phonons or spin–orbit coupling, but for the values that name the coupling", "program": "dft", "known_error": "In our tests on 44 magnetic insulators of 3d metals, HSE06 missed the measured gap, mostly an edge of absorption, by 0.7 eV on average, and was usually too wide."}, "notes": ["The least direct gap is taken within one spin.", "HSE06's band edges were sought on its k-mesh, at points where the ground state's bands lie at or near their edges, and where its own levels pointed to a narrower gap. So a place that symmetry doesn't fix is usually taken from those bands, and is only rough.", "Excitations within a partly filled d shell can absorb light far below this gap.", "That is with the moments along c, and is only an estimate, since a magnet's band edges may be other states in the two methods.", "Coordinates of k are in the reciprocal axes of the conventional cell.", "The remaining notes are on the crystal's structure and ground state.", "r²SCAN+U+rVV10 can choose the wrong magnetic order, or give one to a crystal that really has none."], "caution": "The crystal's structure or ground state is in some doubt; see the notes after the results.", "values": {"band_gap_eV": 2.91, "gap_type": "indirect, but nearly direct", "valence_top_at": "zone-boundary point k = (1, 0, 0)", "conduction_bottom_at": "near k = (0.61, 0, −0.01)", "least_direct_gap_eV": 2.93, "least_direct_gap_at": "zone-boundary point k = (1, 0, 0)", "band_gap_with_spin_orbit_eV": 2.49, "sizes_of_the_largest_moments_within_atomic_spheres_μB": {"V": 2.72}}, "structure": {"cell": {"a": 16.001, "b": 4.278, "c": 7.711, "beta": 120.47}, "sites": [["Pb", "2a", 0, 0, 0], ["V", "2d", 0, 0.5, 0.5], ["I", "4i", 0.1202, 0, 0.4833], ["I", "4i", 0.3715, 0, 0.0686]], "relaxed_in": "r²SCAN+U+rVV10 (U = 1 eV on V)", "starting_structure": "a calculated one from the Alexandria database"}, "ground_state": {"method": "r²SCAN+U+rVV10", "program": "dft", "energy_above_hull_meV_per_atom": 33, "band_gap_eV": 2.28, "band_gap_with_spin_orbit_eV": 1.86, "magnetic_order": "ferromagnetic", "kind_of_order_is_decided_in_this_method": false}, "notes_on_the_results": {"notes": ["At their nearest, the two edges' k-points lie 0.19 Å⁻¹ apart.", "Both edges belong to the majority spin.", "The gap with spin–orbit coupling is HSE06's, less the 0.42 eV that the coupling takes from the gap in r²SCAN+U+rVV10 on this structure.", "The remaining notes are on the crystal's structure and ground state.", "The magnetic order is undecided, since the lowest states are too close to rank with confidence.", "The gap depends on the order: in r²SCAN+U+rVV10 and on the same k-points, another state, with opposed spins and no net moment, has a gap that is 0.30 eV wider."]}, "run_times": {"this_property": ["HSE06 single point with band energies (6 atoms, 36 k-points, bands at 7 k-points, spin-polarised): 37 s on 16 vCPUs (Intel Xeon)."]}}